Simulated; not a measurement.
{"formula": "TlCuSe", "space_group": "P4/nmm", "property": "surface energy and work function", "of": {"face": "(1 0 1)", "termination": "Se, with Cu at 0.65 Å beneath it as cut"}, "method": {"name": "r²SCAN+rVV10 on a slab", "program": "dft", "known_error": "In our r²SCAN tests, work functions were 0.2 eV too low on average and up to 0.7 (37 faces of 16 crystals), and five elements' mean surface energies within 21% of measurement; compounds' are untested."}, "notes": ["The surface stress is rough: in our test on one face of a metal, it went from 0.8 to 1.9 N/m with the mesh and the thickness.", "Layers, chains or molecules can stay where the learned potential left them, with forces under the limit, so the outer atoms' moves are unsure.", "The cut breaks 10.8 Tl–Se (3.16 Å), 5.4 Cu–Cu (2.83 Å), 5.4 Cu–Se (2.50 Å) and 5.4 Tl–Cu (3.52 Å) bonds per nm², for the two new faces together.", "The slab is bare and stoichiometric. A learned potential (PET-OMat) chose its cut and starting positions, from which r²SCAN+rVV10 relaxed it. A reconstruction may have been missed, and no other thickness was tried.", "The values leave out spin–orbit coupling.", "The remaining notes are on the crystal's structure and ground state.", "r²SCAN+rVV10 puts Cu's and Ag's filled d levels too high, so such a compound's gap is typically 0.6 to 1.1 eV too narrow, and can close."], "caution": "Some of these results are doubtful; see the notes after them.", "structure": {"origin_choice": 2, "cell": {"a": 4.008, "c": 8.336}, "sites": [["Tl", "2c", 0.25, 0.25, 0.3475], ["Cu", "2a", 0.75, 0.25, 0], ["Se", "2c", 0.25, 0.25, 0.8201]], "relaxed_in": "r²SCAN+rVV10", "starting_structure": "a calculated one from the Open Quantum Materials Database", "slab": {"atoms": 24, "thickness_A": 14.4, "surface_cell": {"a": 4.01, "b": 9.25, "gamma": 90.0}}}, "values": {"surface_energy_J_per_m2": 0.35, "work_function_eV": null, "tensile_surface_stress_averaged_over_directions_N_per_m": 0.2, "outer_atoms_move_out_from_slab_middle_A": {"Se": -0.05}}, "ground_state": {"method": "r²SCAN+rVV10", "program": "dft", "energy_above_hull_meV_per_atom": 26, "magnetic_order": "none"}, "notes_on_the_results": {"notes": ["The crystal has next to no gap, but the slab has one of 0.66 eV, and its Fermi level is taken at the middle of that. So its levels are unreliable, and aren't given as values.", "Relaxing moves Tl atoms by up to 1.1 Å, so the values are of a face that has rearranged, and may no longer end as it was cut.", "The remaining notes are on the crystal's structure and ground state.", "Another structure of this formula, one built by analogy with a form of TlAgSe, in space group Pnma, lies 11 meV per atom below the crystal.", "Spin–orbit coupling takes the ground state's density of states at the Fermi level from 0.00 to 0.03 per eV per atom."]}, "run_times": {"this_property": ["The learned potential PET-OMat, first guess at the structure, which DFT may not use (6 atoms): 8 s on 4 vCPUs (AMD EPYC).", "The learned potential PET-OMat, screening and relaxations of candidate slabs, 3 runs (at most 128 atoms): from 60 s (1 face) to 4.3 min (12 faces) on 16 vCPUs, summing to 6.8 min.", "r²SCAN+rVV10 relaxation in a fixed cell, 4 runs (cell with vacuum): from 11 s (12 atoms, 81 k-points, 5 steps) to 3.6 min (48 atoms, 27 k-points, 7 steps) on 16 vCPUs (AMD EPYC), summing to 5.0 min.", "r²SCAN+rVV10 single point, 5 runs: from 13 s (12 atoms, 196 k-points, cell with vacuum) to 2.2 min (48 atoms, 56 k-points, cell with vacuum) on 16 vCPUs (AMD EPYC), summing to 4.0 min.", "r²SCAN+rVV10 single point, 3 runs (6 atoms): from 12 s (1,568 k-points) to 30 s (1,512 k-points) on 4 vCPUs (AMD EPYC), summing to 62 s.", "r²SCAN+rVV10 single point with band energies, 4 runs (cell with vacuum): from 13 s (12 atoms, 196 k-points, bands at 23 k-points) to 3.1 min (48 atoms, 56 k-points, bands at 21 k-points) on 16 vCPUs, summing to 5.0 min.", "Together these used 5.6 vCPU-hours.", "These runs were for 4 cuts of its faces together."]}}